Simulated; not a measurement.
{"formula": "La4Bi2AsN2", "space_group": "C2/m", "property": "plasma frequency and Fermi velocity", "method": {"name": "r²SCAN+rVV10", "program": "The DFT code and BoltzTraP2 26.3.1", "known_error": "In our tests on 28 metals, its plasma frequencies missed the measured ones by 13% in the median and were mostly too high, most of all in the magnets Fe and FeSn, at 1.7 and 2.6 times the measured."}, "notes": ["BoltzTraP2 interpolated the bands from 1564 irreducible k-points. The sums over the Fermi surface are at 300 K, without spin–orbit coupling. The plasma frequency is Drude's, unscreened. All electrons are taken to have one mean free path λ, which isn't calculated. Correlations that make electrons heavier are left out."], "structure": {"cell": {"a": 16.251, "b": 4.249, "c": 9.078, "beta": 118.27}, "sites": [["La", "4i", 0.2207, 0, 0.1318], ["La", "4i", 0.4754, 0, 0.2078], ["Bi", "4i", 0.1013, 0, 0.5546], ["As", "2a", 0, 0, 0], ["N", "4i", 0.3228, 0, 0.0179]], "relaxed_in": "r²SCAN+rVV10", "starting_structure": "a calculated one from the Alexandria database"}, "values": {"plasma_frequency_eV": 2.08, "rms_fermi_velocity_1e5_m_per_s": 4.11, "resistivity_times_mean_free_path_1e-16_ohm_m2": 54.9, "lowest_plasma_frequency_eV": 0.64, "highest_plasma_frequency_eV": 3.23, "resistivity_times_mean_free_path_along_best_axis_1e-16_ohm_m2": 28.5, "resistivity_times_mean_free_path_along_worst_axis_1e-16_ohm_m2": 265}, "ground_state": {"method": "r²SCAN+rVV10", "program": "dft", "energy_above_hull_meV_per_atom": 62, "magnetic_order": "none"}, "notes_on_the_results": {"notes": ["The plasma frequency is 3.23 eV along b, 1.46 at 4° from c and 0.64 at 4° from the normal to the bc plane, with a root mean square of 2.08. On their own k-mesh, these sums have 0.30 states per eV and atom at the Fermi level.", "The resistivity times λ is 28.5 × 10⁻¹⁶ Ω m² along b, 63.0 at 3° from c and 265 at 3° from the normal to the bc plane, with a harmonic mean of 54.9."]}, "run_times": {"this_property": ["r²SCAN+rVV10 single point with band energies, 7 runs (9 atoms, 200 k-points): from 11 s (bands at 85 k-points) to 58 s (bands at 1,564 k-points) on 16 vCPUs (AMD EPYC), summing to 3.0 min.", "BoltzTraP2, band interpolation and Boltzmann transport, 4 runs (9 atoms, 3 bands): from 3 s (85 irreducible k-points) to 10 s (1,564 irreducible k-points) on 4 vCPUs (Intel Xeon), summing to 21 s.", "Together these used 49 vCPU-minutes."]}}